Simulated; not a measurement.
{"step": "CCHCHCC* → CHCC* + CHC*", "face": "CoAl(110)", "about": "Part of a network of reactions for the thermal atomic layer deposition of CoAl on itself. The slab was cut from the crystal at rev-vdW-DF2's lattice (a = 2.839 Å), and is 6.2 Å thick, with its lowest 50% of atoms held and Al and Co outermost. It's the face that NiAl and RhAl have lowest in rev-vdW-DF2, and its surface energy is 5% above that of CoAl's own lowest, (210), at the middle of the film's range of chemical potentials. In rev-vdW-DF2's tests of this slab with Cl, CO and an adatom, a finer k-mesh than the energies' moved an energy of adsorption by up to 0.02 eV (0.8%), a wider cell (where the site was the same) by 0.006 eV (0.3%), and more held layers by 0.04 eV (1.9%), where the percentages are of those energies' mean size. The clean slab has no moment in rev-vdW-DF2, but r²SCAN+rVV10 has a magnetic state that is 41 meV an atom lower, which isn't used.", "method": "Plane-wave PAW DFT in our DFT code. rev-vdW-DF2 made the structures and vibrations, from starts that learned potentials proposed, and r²SCAN+rVV10, optB88-vdW and RPBE are single points on those structures. optB88-vdW is close kin to rev-vdW-DF2, so their agreement shows little, and RPBE has no dispersion, so it binds large fragments too weakly. A star marks what is adsorbed. Each fragment is alone in its cell on a clean face, where a film that grows is crowded and rough. Energies are electronic, with no zero-point energy unless they say so. The slab is Al32Co32, with its lowest 32 atoms held, in a cell of 0.91 nm² by 22.5 Å, with a dipole correction. Its k-mesh is 2×2 shifted for structures and 3×3 shifted for energies, which are extrapolated from a Gaussian smearing of 0.2 eV. Each energy had a search for lower electronic states. rev-vdW-DF2's also tested for a magnet, and the other methods have spin only where it found one. Wavenumbers are with the slab held still, so by the reduced mass the stretch of a bond to one of its atoms is too low, by up to about half where that atom is much the lighter. Reactants and products are each at their lowest found, and apart, from runs that aren't among those timed here. Atoms count as bonded within 1.22 times the sum of their covalent radii plus 0.1 Å, and hollows of different stacking aren't told apart.", "search": "The learned potential PET-MAD began 18 scans and 40 guesses with the bonds half made, and refined the lowest, which it also tried at 24 other places. Another learned potential climbed from 32 copies of the lowest tops. DFT tried 2 of the lowest paths, and a lower one may exist. Moves between sites and conformers are taken to be faster than the step. One calculator jumped between all these structures, which is the likely cause of any warning on its trajectory's energy.", "known_errors": ["Against 15 barriers of small molecules on Ru, Rh, Ir and NiAl, derived from measurements (three are those of functionals that match molecular beams, one of them RPBE), the mean absolute error was 0.41 eV (46% of the mean size) in rev-vdW-DF2, 0.50 (55%) in r²SCAN+rVV10, 0.35 (39%) in optB88-vdW and 0.16 (18%) in RPBE. On average rev-vdW-DF2 put the 7 from the gas 0.56 eV (77%) too low, the 5 splittings on the surface 0.29 eV (31%) too low and the 3 recombinations 0.28 eV (22%) too high. In rev-vdW-DF2, 29 differences between them of over 0.2 eV (0.87 on average) were 58% off, and 86% had the right sign. So rev-vdW-DF2 missed our pass mark (0.2 eV and 25%, with differences under 50% off and 85% right in sign). RPBE met it. Trends between faces are barely tested. No measured case had a halogen, a precursor or a large ligand, or was on Mo or a silicide.", "A random 162 steps were searched again on PET-MAD alone, about three times as hard and from another seed. In rev-vdW-DF2 its top was over 0.1 eV lower (about 14% of a typical barrier) in 24, and that much higher in 11. Only 10 of the lower ones were converged saddles that lead to the products, and those were at most 0.5 eV lower.", "As a test of the program alone, VASP made r²SCAN+rVV10 single points on the same structures for 1099 steps of smaller fragments without spin. Its barriers differed from our DFT code's by a mean 0.004 eV (0.6% of their mean size), and by at most 0.03."], "outcome": "The top is a saddle that was converged on DFT's forces, with a negative curvature along its mode. DFT relaxations from its two sides gave the structures before and after it. Those could stop at 0.05 eV/Å, so either may be a shelf and no true minimum.", "top_above_the_reactants_eV": {"rev-vdW-DF2": 1.66, "r²SCAN+rVV10": 1.53, "optB88-vdW": 1.71, "RPBE": 1.89, "range": "0.36 eV, 21% of their mean size (0.18 eV without RPBE)"}, "reaction_energy_eV": {"rev-vdW-DF2": 1.02, "r²SCAN+rVV10": 0.87, "optB88-vdW": 1.03, "RPBE": 1.35, "range": "0.48 eV, 45% of their mean size (0.16 eV without RPBE)", "signs": "agree"}, "rates": {"about": "By transition-state theory, at kT/h over the highest in free energy of the top and the two sides, with no tunnelling, diffusion or count of equivalent paths. Where two fragments meet, a constant is per site, and is to be multiplied by both coverages. The adsorbate's atoms vibrate harmonically on a rigid slab, with imaginary modes and those under 50 cm⁻¹ raised to that, which understates the entropy of what is loosely bound.", "°C": [200, 300, 400], "forward": {"rev-vdW-DF2_zero_point_change_to_the_top_eV": -0.1, "rev-vdW-DF2_prefactor_over_the_top_at_300_°C_per_s": "1.9e+12", "log10_rate_constant_per_s": {"rev-vdW-DF2": [-4.4, -1.4, 0.7], "r²SCAN+rVV10": [-3.0, -0.2, 1.7], "optB88-vdW": [-5.0, -1.9, 0.3], "RPBE": [-6.9, -3.5, -1.1], "range": [3.9, 3.3, 2.8], "range_without_RPBE": [2.0, 1.7, 1.4]}}, "backward": {"rev-vdW-DF2_zero_point_change_to_the_top_eV": 0.0, "rev-vdW-DF2_prefactor_over_the_top_at_300_°C_per_s": "7.0e+12", "log10_rate_constant_per_s": {"rev-vdW-DF2": [6.1, 7.3, 8.1], "r²SCAN+rVV10": [5.9, 7.1, 8.0], "optB88-vdW": [5.5, 6.8, 7.7], "RPBE": [7.0, 8.1, 8.8], "range": [1.5, 1.3, 1.1], "range_without_RPBE": [0.6, 0.5, 0.4]}}}, "in_rev-vdW-DF2": {"apart": {"CCHCHCC*": "C to 2 Al and 2 Co (×2); C to 1 Co", "CHC*": "C to 1 Al and 2 Co (×2)", "CHCC*": "C to 1 Al and 2 Co (×2); C to 1 Al and 1 Co"}, "along_the_path": {"before": {"eV_against_the_top_on_the_structures_mesh": -0.79, "parting_C3–C5_Å": 1.51, "bonded": "C to 1 Al and 2 Co; C to 1 Al and 1 Co; C to 1 Al; C to 1 Co; C to 2 Al and 2 Co"}, "top": {"eV_against_the_top_on_the_structures_mesh": 0.0, "parting_C3–C5_Å": 2.17, "bonded": "C to 1 Al and 2 Co; C to 1 Al and 1 Co (×3); C to 2 Al and 2 Co"}, "after": {"eV_against_the_top_on_the_structures_mesh": -0.45, "parting_C3–C5_Å": 3.35, "bonded": "C to 1 Al and 2 Co; C to 1 Co (×2); C to 1 Al and 1 Co; C to 2 Al and 2 Co"}}, "at_the_top": {"bonds_to_the_slab_Å": {"C1–Co(s)": [1.8, 2.23], "C1–Al(s)": [2.17], "C2–Co(s)": [2.02], "C2–Al(s)": [2.47], "C3–Al(s)": [2.11], "C3–Co(s)": [2.17], "C5–Co(s)": [2.0], "C5–Al(s)": [2.36], "C7–Co(s)": [1.79, 2.0], "C7–Al(s)": [2.29, 2.42]}, "own_bonds_Å": {"C1–C2": 1.3, "C2–C3": 1.38, "C3–H4": 1.09, "C5–H6": 1.09, "C5–C7": 1.36}, "bader_charge_e": -2.4, "bader_charges_e": {"C1": -0.6, "C2": -0.45, "C3": -0.45, "H4": 0.08, "C5": -0.33, "H6": 0.1, "C7": -0.77}, "work_function_eV": {"clean": 5.0, "with_it": 4.5}, "d_band_centre_of_the_bonded_atoms_when_clean_eV": -0.72, "largest_move_of_a_slab_atom_Å": 0.2, "wavenumbers_cm-1": "299i 171 226 278 311 319 350 430 443 472 490 515 738 791 922 1015 1103 1358 1724 3035 3113", "structure_Å": "C1 0.00 0.00 1.22; C2 0.93 0.75 1.72; C3 2.01 1.61 1.68; H4 2.18 2.36 2.46; C5 3.65 0.19 1.68; H6 3.36 -0.22 2.64; C7 4.80 0.65 1.14; Al(s) 1.53 -0.82 -0.09; Co(s) 0.68 1.71 -0.03; Co(s) -1.00 -0.64 -0.14; Al(s) 3.16 1.69 -0.08; Co(s) 3.96 -0.68 -0.10; Al(s) 6.44 -0.73 0.01; Co(s) 5.60 1.59 -0.16"}}, "run_times": ["a search for a fragment's poses with the learned potential PET-MAD (71 atoms): 584 s on 16 vCPUs (AMD EPYC).", "a search for a step's saddles with the learned potential PET-MAD (71 atoms): 429 s on 16 vCPUs (AMD EPYC).", "rev-vdW-DF2 search for a saddle and its ends in our DFT code, with the learned potential PET-MAD choosing the steps (71 atoms): 972 s on 16 vCPUs (AMD EPYC).", "rev-vdW-DF2 relaxation of a slab in our DFT code (64 atoms): 17 s on 16 vCPUs (AMD EPYC).", "rev-vdW-DF2 single point on a slab in our DFT code, with a search for lower electronic states, 3 runs (64 to 71 atoms): 11 to 534 s each on 16 vCPUs (AMD EPYC).", "r²SCAN+rVV10 single point on a slab in our DFT code, with a search for lower electronic states, 2 runs (64 to 71 atoms): 62 to 122 s each on 16 vCPUs (AMD EPYC).", "optB88-vdW single point on a slab in our DFT code, with a search for lower electronic states, 2 runs (64 to 71 atoms): 23 to 61 s each on 16 vCPUs (AMD EPYC, Intel Xeon).", "RPBE single point on a slab in our DFT code, with a search for lower electronic states, 2 runs (64 to 71 atoms): 15 to 71 s each on 16 vCPUs (AMD EPYC, Intel Xeon).", "searches for saddles and their ends with a learned potential, and not DFT (71 atoms): 17 s on one shared H100.", "rev-vdW-DF2 force constants of an adsorbate by finite differences in our DFT code, 2 runs (71 atoms): 246 to 326 s each on 16 vCPUs (AMD EPYC)."]}